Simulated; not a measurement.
{"formula": "Bi3SbTe6", "space_group": "R-3m", "property": "a dopant's or impurity's charge states, levels and formation energy", "of": {"defect": "interstitial Pd"}, "series": ["Guests between the atoms in Bi3SbTe6 (R-3m)", "Pd between the atoms in different crystals"], "results": {"r²SCAN+rVV10": {"method": {"name": "r²SCAN+rVV10 supercell at one k-point, searched from several starting structures in PBEsol, corrected for its size, and set against HSE06's band edges, with the energies of the states that are stable or nearly so from a larger supercell of 120 atoms at four k-points", "program": "VASP 6.6.1 for the supercells and the alignment of the band edges, and our DFT code for the host's permittivities, gap in HSE06 and competing phases, with our own scripts for the search, the relaxations and the size correction", "known_error": "As it's run here, against 10 measured levels of interstitials (all in Si or Ge), this method was 0.08 eV off on average, or 7% of the gap (18% at worst), where guessing mid-gap is 27% off. Any that it didn't find in the gap (2) count as at its edge. That passed our mark. As it's run here, against 33 measured levels of 4d and 5d metals on a site (21 in Si or Ge), this method was 0.18 eV off on average, or 14% of the gap (35% at worst), and mostly too high, where guessing mid-gap is 26% off. Any that it didn't find in the gap (5) count as at its edge. That passed our mark. For impurities of all sorts it missed our pass mark in Ge, since it lacked over a fifth of the levels and it often mistook the change from one guest to another: 29 levels were 24% of the gap off on average, and mostly too high. The tests of the method as it's run here weren't blind: the calculation, and our rules for which values count, were refined after results on those cases had been seen, though nothing was fitted to them. Formation energies were checked only for 8 interstitial 3d metals in Si, and were 0.43 eV (16%) from measured ones on average, and mostly too low.", "formation_energies": "They are VASP's, all lowered by 0.02 eV, which is our DFT code's difference from it on single points at a charge of 0, each with its own elements. That is because VASP's PAW files here are lighter."}, "values": {"host_band_gap_in_HSE06_eV": 0.7, "stable_charges": [0], "further_charges_may_be_stable": true, "transition_levels": [], "formation_energy_with_fermi_level_at_valence_band_top_eV": {"+3": 1.61, "+2": 1.33, "+1": 1.15, "0": 1.11}, "formation_energy_with_fermi_level_in_mid_gap_eV": 1.11, "growth_for_these_energies": {"favours_the_defect": "most", "chemical_potentials_from_elements_at_0_K_eV": {"Pd": -0.87}, "in_equilibrium_with": ["solid Sb₂Te₃ from the Materials Project", "solid PdTe₂ from the Materials Project", "solid PdSbTe from the Materials Project"]}}, "bader_charges": {"method": "Bader's partition of r²SCAN+rVV10's density in our DFT code, on VASP's structures and spins, in units of e. They are usually much smaller than formal charges.", "by_the_cell's_charge": {"0": {"guest": -0.14, "nearest_neighbours": [{"element": "Sb", "count": 2, "mean_charge": 0.59, "in_the_perfect_crystal": 0.58}, {"element": "Te", "count": 6, "mean_charge": -0.33, "in_the_perfect_crystal": -0.39}]}}}, "second_code": {"method": "Our DFT code repeated the stable states in r²SCAN+rVV10 as single points on VASP's structures and spins, with its own PAW files and its own energies of the elements. It then searched each for a lower electronic state, with the spin free and the atoms held. The structures, the band edges, any change in a larger supercell and any hydrogen-like estimate are taken from the first calculation, so those aren't checked.", "formation_energy_from_the_elements_in_mid_gap": {"VASP_eV": 0.26, "dft_eV": 0.24, "difference_as_percent": -8.8}, "search_by_charge": {"0": "It found no state more than 0.05 eV lower."}}}, "HSE06": {"method": {"name": "HSE06 supercell at one k-point, with the atoms relaxed from where r²SCAN+rVV10 left them after a search in PBEsol, and corrected for its size, with r²SCAN+rVV10's changes of energy in a larger supercell of 120 atoms at four k-points", "program": "Our DFT code, after the semilocal runs in VASP 6.6.1, with our own scripts for the search, the relaxations and the size correction", "known_error": "As it's run here, against 9 measured levels of interstitials (all in Si or Ge), this method was 0.13 eV off on average, or 12% of the gap (28% at worst), where guessing mid-gap is 26% off. Any that it didn't find in the gap (2) count as at its edge. That missed our pass mark, since it lacked over a fifth of the levels. It gave no value for 1 more. As it's run here, against 33 measured levels of 4d and 5d metals on a site (21 in Si or Ge), this method was 0.12 eV off on average, or 10% of the gap (32% at worst), and mostly too high, where guessing mid-gap is 26% off. Any that it didn't find in the gap (6) count as at its edge. That passed our mark. For impurities of all sorts it missed our pass mark in Ge, since it lacked over a fifth of the levels and it often mistook the change from one guest to another: 30 levels were 24% of the gap off on average, and mostly too high. The tests of the method as it's run here weren't blind: the calculation, and our rules for which values count, were refined after results on those cases had been seen, though nothing was fitted to them."}, "values": {"host_band_gap_eV": 0.72, "stable_charges": [0], "further_charges_may_be_stable": true, "transition_levels": []}}, "DD-RSH-CAM": {"method": {"name": "DD-RSH-CAM supercell at one k-point, with the atoms relaxed from where r²SCAN+rVV10 left them after a search in PBEsol, and corrected for its size, with r²SCAN+rVV10's changes of energy in a larger supercell of 120 atoms at four k-points", "program": "Our DFT code, after the semilocal runs in VASP 6.6.1, with our own scripts for the search, the relaxations and the size correction", "known_error": "As it's run here, against 9 measured levels of interstitials (all in Si or Ge), this method was 0.23 eV off on average, or 20% of the gap (54% at worst), and mostly too high, where guessing mid-gap is 26% off. Any that it didn't find in the gap (2) count as at its edge. That missed our pass mark, since it lacked over a fifth of the levels. It gave no value for 1 more. As it's run here, against 31 measured levels of 4d and 5d metals on a site (21 in Si or Ge), this method was 0.17 eV off on average, or 13% of the gap (32% at worst), and mostly too high, where guessing mid-gap is 25% off. Any that it didn't find in the gap (6) count as at its edge. That passed our mark. It gave no value for 2 more. For impurities of all sorts it missed our pass mark in Ge, since it lacked over a fifth of the levels and it often mistook the change from one guest to another: 30 levels were 23% of the gap off on average, and mostly too high. The tests of the method as it's run here weren't blind: the calculation, and our rules for which values count, were refined after results on those cases had been seen, though nothing was fitted to them."}, "values": {"host_band_gap_eV": 0.56, "stable_charges": [0], "further_charges_may_be_stable": true, "transition_levels": []}}}, "formation_energy_from_the_elements_in_mid_gap": {"about": "The guest comes from its element at 0 K, and any atom that it replaces returns to its own, so no compound limits their chemical potentials. The Fermi level is in the middle of HSE06's gap, and each method has its own lowest charge there. The elements have r²SCAN's structures and magnetic orders in each method, but for weak moments and moves worth under 0.05 eV, and any change that r²SCAN found in a larger supercell is added in each. Unless it's noted otherwise, the r²SCAN and rev-vdW-DF2 values are VASP's, shifted by our DFT code's difference from it on single points in r²SCAN. The HSE06 value comes from the same code and supercells as its levels, with no dispersion forces. The rev-vdW-DF2 value comes from single points in VASP on r²SCAN's structures and spins, at each charge within 0.5 eV of the lowest in r²SCAN. HSE06's and rev-vdW-DF2's formation energies haven't been checked against measurements. HSE06's value rests on elemental Pd, and a hybrid is poorly suited to a metal with partly filled d bands.", "r²SCAN+rVV10": {"program": "VASP, shifted towards our DFT code", "charge": 0, "energy_eV": 0.24}, "HSE06": {"program": "our DFT code", "charge": 0, "energy_eV": -0.15, "by_charge_with_fermi_level_at_valence_band_top_eV": {"0": -0.15}}, "rev-vdW-DF2": {"program": "VASP, shifted towards our DFT code", "charge": 0, "energy_eV": 0.16}, "agreement": {"on_the_sign": "they disagree", "spread_eV": 0.39, "spread_as_percent_of_the_mean_size": 213}}, "explaining_quantities": {"about": "These are for the first supercell, and the charges that came out stable, except those whose energy is only an estimate. Each functional relaxes from the last one's structure, and stops once it's predicted to gain under 8 meV more (16 in r²SCAN, after its first step), so distances may be a few hundredths of an Å off its own minimum, or still the last one's. One k-point can split bonds that should be equal, by as much as 6% for a soft centre in a narrow gap, and so a splitting of that size doesn't show a real distortion. A guest's move off its site may be false too. Orbitals are Kohn–Sham ones at the supercell's one k-point, which misses the band edges, and count from that functional's own valence-band top with no correction for the cell's charge, so they aren't transition levels. The nearest atoms needn't all be bonded.", "host_band_edges_on_r²SCAN+rVV10's_structure_with_the_mean_potentials_aligned": {"r²SCAN+rVV10": {"valence_band_top_eV": 0.0, "conduction_band_bottom_eV": 0.53}, "HSE06": {"valence_band_top_eV": -0.16, "conduction_band_bottom_eV": 0.54}}, "host_static_permittivity_in_r²SCAN_principal_values": [25.4, 127.7, 127.7], "r²SCAN+rVV10": {"moments_and_shares": "within VASP's atomic spheres", "by_charge": {"0": {"no_atom_moved_in_this_functional": true, "nearest_atoms_Å": {"Te": [2.82, 2.83, 2.83, 2.84, 2.84, 2.86], "Sb": [3.16, 3.22]}, "largest_move_of_a_host_atom_Å": 0.04, "the_cell's_moment_μB": 0, "highest_filled_orbital": {"eV": -0.06, "percent_on_the_guest": 29}, "lowest_empty_orbital": {"eV": 0.96, "percent_on_the_guest": 5}}}}, "HSE06": {"moments_and_shares": "Hirshfeld's and Voronoi's, in our DFT code", "by_charge": {"+1": {"is_settled": false, "nearest_atoms_Å": {"Te": [2.81, 2.81, 2.85, 2.85, 2.85, 2.85], "Sb": [3.29, 3.3]}, "largest_move_of_a_host_atom_Å": 0.1, "the_cell's_moment_μB": 1, "moment_on_the_guest_μB": 0.3, "highest_filled_orbital": {"eV": -0.16, "percent_on_the_guest": 9}, "lowest_empty_orbital": {"eV": 0.31, "percent_on_the_guest": 21}}, "0": {"no_atom_moved_in_this_functional": true, "nearest_atoms_Å": {"Te": [2.83, 2.84, 2.84, 2.84, 2.85, 2.86], "Sb": [3.17, 3.23]}, "largest_move_of_a_host_atom_Å": 0.04, "the_cell's_moment_μB": 0, "highest_filled_orbital": {"eV": -0.05, "percent_on_the_guest": 16}, "lowest_empty_orbital": {"eV": 1.21, "percent_on_the_guest": 2}}}}, "DD-RSH-CAM": {"moments_and_shares": "Hirshfeld's and Voronoi's, in our DFT code", "by_charge": {"+1": {"is_settled": false, "nearest_atoms_Å": {"Te": [2.81, 2.81, 2.85, 2.85, 2.86, 2.86], "Sb": [3.3, 3.31]}, "largest_move_of_a_host_atom_Å": 0.12, "the_cell's_moment_μB": 1, "moment_on_the_guest_μB": 0.35, "highest_filled_orbital": {"eV": -0.26, "percent_on_the_guest": 6}, "lowest_empty_orbital": {"eV": 0.25, "percent_on_the_guest": 22}}, "0": {"nearest_atoms_Å": {"Te": [2.84, 2.85, 2.85, 2.85, 2.85, 2.87], "Sb": [3.17, 3.22]}, "largest_move_of_a_host_atom_Å": 0.05, "the_cell's_moment_μB": 0, "highest_filled_orbital": {"eV": -0.16, "percent_on_the_guest": 13}, "lowest_empty_orbital": {"eV": 1.05, "percent_on_the_guest": 3}}}}}, "structure": {"host": {"relaxed_in": "r²SCAN+rVV10", "relaxed_by": "our DFT code", "cell": {"a": 8.738, "c": 31.27}, "sites": [["Bi", "18h", 0.1658, 0.8342, 0.7317], ["Sb", "6c", 0, 0, 0.3973], ["Te", "3a", 0, 0, 0], ["Te", "6c", 0, 0, 0.2124], ["Te", "9e", 0.5, 0, 0], ["Te", "18h", 0.162, 0.838, 0.5479]], "starting_structure": "an ordered model of a disordered alloy, made by putting other elements into a structure from the Materials Project or the Crystallography Open Database and relaxing it with the learned potential PET-OMat"}, "defect_in_r²SCAN+rVV10": {"supercell_vectors_Å": [[-4.369, -2.523, -10.423], [8.738, 5.045, -10.423], [0.0, -15.135, 0.0]], "the_16_nearest_atoms_from_the_guest_by_charge_Å": {"0": [["Te", -2.11, 1.24, -1.41], ["Te", -0.04, 2.43, 1.45], ["Te", 0.03, -2.45, -1.42], ["Te", 2.09, -1.25, 1.45], ["Te", 2.13, 1.22, -1.43], ["Te", -2.12, -1.23, 1.47], ["Sb", 0.0, -0.01, -3.16], ["Sb", -0.01, -0.01, 3.22], ["Te", 4.36, -2.53, -1.38], ["Te", -0.01, 5.05, -1.37], ["Te", 4.37, 2.52, 1.42], ["Te", -4.37, 2.52, 1.41], ["Te", -4.37, -2.53, -1.38], ["Te", 0.0, -5.06, 1.41], ["Bi", 2.15, 3.79, -3.17], ["Bi", 4.36, -0.04, -3.17]]}}}, "notes": {"on all the methods": ["Charges from +4 to 0 were calculated, in a supercell of 60 atoms whose images lie 11.6 Å apart. There, at one mean-value k-point, away from Γ, VASP relaxed 143 defect structures with PBEsol, and then, with r²SCAN+rVV10, the best at each charge that the defect held. A relaxation stops, often at its first step in the second functional, once it is predicted to gain under 4 meV more in the first or 8 meV in the second (16 after its first step), and that gain is counted. One that runs out of steps may have up to 50 meV left. The size correction (after Kumagai and Oba) uses a static permittivity of 25 to 128 by axis. Of the structures in PBEsol, 108 began from random places, at charges of +4, +3, +2, +1 and 0, and 44 of these came to no usable end. An earlier best structure at each such charge was also relaxed further in PBEsol, towards a tolerance of 0.2 meV. Where PBEsol left other forms near the best there, the lowest few were relaxed in r²SCAN+rVV10 too. That stage found no clearly lower state that is counted. Since the first supercell's size can decide between close structures, three more of them, at charges of +1 and 0, were relaxed in r²SCAN+rVV10 in a larger one too. No clearly lower state came of that.", "Only its likeliest places and some random ones were calculated, so a lower one may have been missed.", "A guest that takes a host atom's site, and leaves that atom between the others, can count as this defect too, but the search often misses such forms. The values aren't compared with those of the two as separate defects, which may cost less.", "Only the nearest neighbours are listed, so longer bonds may be left out.", "Every value leaves out spin–orbit coupling, which in r²SCAN+rVV10 narrows the host's gap by 0.46 eV (84%).", "The host was relaxed with its symmetry kept. On a coarser k-mesh that both codes took, VASP's gap with the supercell's PAW files differs from our DFT code's in HSE06 by −0.063 eV (−9.0%), and in DD-RSH-CAM by −0.051 eV (−9.0%). The conduction-band bottom is set by our DFT code's gap, so depths below it from VASP's cells would change by as much against VASP's own.", "DD-RSH-CAM's share of exact exchange comes from the electronic permittivity in r²SCAN, and wasn't made self-consistent. Fitted to the screening in the random-phase approximation on r²SCAN's bands, its inverse range is 1.16 Å⁻¹.", "Spin–orbit coupling closes the host's gap in r²SCAN, or nearly does, and may invert its bands, so that gap's change may understate how far the edges move.", "The search can still miss a lower structure. In 91 settled defects of a random sample, twelve further random starting structures at each charge that they held lowered the least energy at some Fermi level by over 0.1 eV in 11, in r²SCAN's first supercell. The median of those falls was 0.4 eV (17% of the gap), and the largest 1.9 eV. Counting unstable charges too, 27 of 424 states fell by over 0.1 eV. This record's search had one more round than was tested there, and how often that still misses a structure wasn't measured.", "To scale any error here, 0.1 eV is 14% of this crystal's gap in HSE06. The tests and other runs of ours that the methods' notes cite mostly used earlier builds of the programs."], "on r²SCAN+rVV10": ["Aligned by the mean electrostatic potential, HSE06's valence-band top lies 0.16 eV below r²SCAN+rVV10's, and its conduction-band bottom level with r²SCAN+rVV10's, whose gap is 0.53 eV with the supercell's settings. Unless it is said below, a deep level stays put while those edges move, so its depth changes by that edge's shift.", "With r²SCAN+rVV10, VASP also relaxed the states that are stable or nearly so in a larger supercell, of 120 atoms whose images lie 16.9 Å apart, and corrected them likewise. That changed their energies by +0.17 eV at +2, +0.11 eV at +1 and +0.09 eV at 0. In that cell they and the perfect crystal were last relaxed with four k-points in place of one, which by itself changed their energies by up to 0.04 eV, except that a state with a trapped or a widely spread carrier kept one, and takes that change from a state without it. The results include those changes, while the structures are the first cell's. Any other charge takes the change of the nearest one that was repeated. Counting from the valence-band top, the first cell alone gave no level in the gap.", "The defect is neutral at every Fermi level, with no level in the gap. No positive state was found to be stable in the gap (though the crossing (+1/0) lies only 0.04 eV inside the valence band).", "At a charge of 0, it has 6 Te at 2.82 to 2.86 Å and 2 Sb at 3.16 to 3.22 Å.", "These energies put the crystal 1 meV per atom above its competing phases of other formulas, which is within the functional's error, so it is taken as level with them, which narrows the chemical potentials' range or fixes them. From its element at 0 K, whatever else that would form, it costs 0.87 eV less.", "Where Pd has a partly filled d or f shell, its levels are less sure, since r²SCAN misplaces such a shell. No run was made at a negative charge, since the search stops where PBEsol shows no level of the defect's own for more electrons, so such a state isn't ruled out. At a charge of +1 the defect misses being stable only because an empty level with a wide orbital is taken to move with the valence-band top. If that level is really the defect's own, the defect may turn positive in the gap after all. No sure result came of the search for a distortion that traps an electron at a charge of +2, so a lower state at a charge of +1 may have been missed.", "At a charge of +4, +3, +2 and +1, where it isn't stable, the last carriers may be the band's own, which only so small a cell holds near the defect.", "The chemical potentials rest on energies at 0 K in r²SCAN+rVV10, by our DFT code, of the elements, the host and any competing phases, each relaxed within its symmetry and searched for lower magnetic states in small cells. Those phases were picked from lists of known and predicted crystals by earlier calculations and learned potentials' estimates, so one may have been missed. Unmeasured cells that seem to be only the host with a little of the guest weren't counted."], "on HSE06": ["Our DFT code then relaxed the perfect cell and six of the defect's structures in HSE06, on the same lattice but without dispersion forces. The perfect cell's atoms moved by up to 0.04 Å, which gained 0.05 eV, and the defect's structures were given the same moves beforehand. The valence-band top and the gap of 0.72 eV are HSE06's by our DFT code for the crystal's own cell, whose atoms were relaxed likewise, but on a k-mesh and with its symmetry kept. That widened the gap by 0.02 eV.", "A carrier is widely spread in the hybrid. In so small a cell such a hole's exchange with itself and the size correction tend to make its level too deep, and it may really be shallow. The levels beside a charge of +1 aren't settled.", "A charge of +1 isn't counted, since its last carriers are probably the band's own, which only so small a cell holds near the defect.", "At each structure's end our DFT code searched for a lower electronic state, with the net spin free. The atoms were held in that search, so it can miss a state that is lower only once they have moved. For the states that count it found none more than 0.03 eV lower.", "With r²SCAN+rVV10, VASP also relaxed the states that are stable or nearly so in a larger supercell, of 120 atoms whose images lie 16.9 Å apart, and corrected them likewise. That changed their energies by +0.17 eV at +2, +0.11 eV at +1 and +0.09 eV at 0. In that cell they and the perfect crystal were last relaxed with four k-points in place of one, which by itself changed their energies by up to 0.04 eV, except that a state with a trapped or a widely spread carrier kept one, and takes that change from a state without it. HSE06 wasn't run in that cell, and its energies at those charges are given the same changes. Any other charge takes the change of the nearest one that was repeated.", "As the Fermi level rises through the gap, the defect's charge seems to go from +1 to 0. (+1/0) isn't settled, and came out 0.09 eV above the valence-band top and 0.63 eV below the conduction-band bottom. No negative state was found to be stable in the gap.", "Counting from the valence-band top, the study from r²SCAN+rVV10's energies, in HSE06's gap of 0.70 eV on r²SCAN's structure, has no level in the gap.", "At a charge of +1, with one unpaired electron, it has 6 Te at 2.81 to 2.85 Å and 2 Sb at 3.30 Å. At a charge of 0, it has 6 Te at 2.83 to 2.86 Å and 2 Sb at 3.17 to 3.23 Å.", "The defect's own relaxation in HSE06 gained 0.02 eV at +4, 0.01 eV at +3, 0.01 eV at +2, 0.01 eV at +1 and 0.00 eV at 0. At a charge of +1 a carrier has a wide orbital, which in so small a cell gains up to 0.06 eV too much by exchange with itself, so it may be bound that much less.", "Where Pd has a partly filled d or f shell, its levels are less sure, since its starting structures and spins come from semilocal functionals, and a hybrid too can misplace such a shell. No run was made at a negative charge, since the search stops where PBEsol shows no level of the defect's own for more electrons, so such a state isn't ruled out. No sure result came of the search for a distortion that traps an electron at a charge of +2, so a lower state at a charge of +1 may have been missed."], "on DD-RSH-CAM": ["Our DFT code then relaxed the perfect cell and six of the defect's structures in DD-RSH-CAM, on the same lattice but without dispersion forces. The perfect cell's atoms moved by up to 0.02 Å, which gained 0.01 eV, and the defect's structures were given the same moves beforehand. The valence-band top and the gap of 0.56 eV are DD-RSH-CAM's by our DFT code for the crystal's own cell, whose atoms were relaxed likewise, but on a k-mesh and with its symmetry kept. That hardly changed the gap. DD-RSH-CAM's share of exact exchange falls from 100% at short range to 4% at long range, which is the inverse of the crystal's electronic permittivity, and is half way between at 0.4 Å.", "A carrier is widely spread in the hybrid. In so small a cell such a hole's exchange with itself and the size correction tend to make its level too deep, and it may really be shallow. The levels beside a charge of +1 aren't settled.", "A charge of +1 isn't counted, since its last carriers are probably the band's own, which only so small a cell holds near the defect.", "At each structure's end our DFT code searched for a lower electronic state, with the net spin free. The atoms were held in that search, so it can miss a state that is lower only once they have moved. For the states that count it found none more than 0.03 eV lower.", "With r²SCAN+rVV10, VASP also relaxed the states that are stable or nearly so in a larger supercell, of 120 atoms whose images lie 16.9 Å apart, and corrected them likewise. That changed their energies by +0.17 eV at +2, +0.11 eV at +1 and +0.09 eV at 0. In that cell they and the perfect crystal were last relaxed with four k-points in place of one, which by itself changed their energies by up to 0.04 eV, except that a state with a trapped or a widely spread carrier kept one, and takes that change from a state without it. DD-RSH-CAM wasn't run in that cell, and its energies at those charges are given the same changes. Any other charge takes the change of the nearest one that was repeated.", "As the Fermi level rises through the gap, the defect's charge seems to go from +1 to 0. (+1/0) isn't settled, and came out 0.00 eV above the valence-band top and 0.56 eV below the conduction-band bottom. No negative state was found to be stable in the gap.", "Counting from the valence-band top, the study from r²SCAN+rVV10's energies, in HSE06's gap of 0.7 eV, has no level in the gap.", "At a charge of +1, with one unpaired electron and 34% of the atoms' spin on one Pd, it has 6 Te at 2.81 to 2.86 Å and 2 Sb at 3.30 Å. At a charge of 0, it has 6 Te at 2.84 to 2.87 Å and 2 Sb at 3.17 to 3.22 Å.", "The defect's own relaxation in DD-RSH-CAM gained 0.00 eV at +4, 0.01 eV at +3, 0.01 eV at +2, 0.02 eV at +1 and 0.01 eV at 0. At a charge of +1 a carrier has a wide orbital, which in so small a cell gains up to 0.06 eV too much by exchange with itself, so it may be bound that much less.", "Where Pd has a partly filled d or f shell, its levels are less sure, since its starting structures and spins come from semilocal functionals, and a hybrid too can misplace such a shell. No run was made at a negative charge, since the search stops where PBEsol shows no level of the defect's own for more electrons, so such a state isn't ruled out. No sure result came of the search for a distortion that traps an electron at a charge of +2, so a lower state at a charge of +1 may have been missed."]}, "run_times": ["HSE06 single point, with a search for lower states, in our DFT code (60 atoms): 643 s on 8 vCPUs (Intel Xeon).", "HSE06 relaxation, with a search for lower states, in our DFT code, 7 runs (60 to 61 atoms): 728 to 2,275 s each on 8 vCPUs (AMD EPYC, Intel Xeon).", "HSE06 band edges of the host in our DFT code, 2 runs (20 atoms): 47 to 67 s each on 16 vCPUs (AMD EPYC, Intel Xeon).", "HSE06 relaxation of the host's own cell in our DFT code (20 atoms): 63 s on 8 vCPUs (AMD EPYC).", "DD-RSH-CAM single point, with a search for lower states, in our DFT code (60 atoms): 1,200 s on 8 vCPUs (Intel Xeon).", "DD-RSH-CAM relaxation, with a search for lower states, in our DFT code, 7 runs (60 to 61 atoms): 595 to 6,301 s each on 8 vCPUs (AMD EPYC, Intel Xeon).", "DD-RSH-CAM band edges of the host in our DFT code, 2 runs (20 atoms): 55 to 75 s each on 16 vCPUs (AMD EPYC, Intel Xeon).", "DD-RSH-CAM relaxation of the host's own cell in our DFT code (20 atoms): 223 s on 8 vCPUs (Intel Xeon).", "HSE06 single point of a reference in our DFT code (1 atoms): 12 s on 8 vCPUs (AMD EPYC).", "r²SCAN+rVV10 single point, with a search for lower states, in our DFT code, 2 runs (60 to 61 atoms): 100 to 151 s each on 8 vCPUs (Intel Xeon).", "r²SCAN+rVV10 single point of a reference in our DFT code (1 atoms): 4 s on 8 vCPUs (Intel Xeon)."]}